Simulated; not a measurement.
{"series": "Guests making the same hops into vacancies of amorphous NbN, in which only the guest changes", "guest": "Ag", "host": "amorphous NbN", "what": "One Ag atom on a site of Nb, hopping into a vacancy of that site's element beside it. A real glass needn't diffuse by vacancies, which can close up, above all when it's warm.", "method": "Plane-wave PAW DFT in our DFT code, in neutral cells at the host's own lattice, with a Gaussian smearing of 0.1 eV and no vibrational terms. r²SCAN relaxed the atoms to about 0.025 eV/Å, and ran climbing-image elastic bands to 0.06, at the one k-point (¼, ¼, ¼) and without the program's default test that a top has only one unstable direction. Its energies are single points with a search for lower electronic states, on a shifted 2×2×2 mesh, with a smooth cutoff centred on 510 eV, and are extrapolated to no smearing. PBEsol and RPBE have the same structures, scaled to the host's volume in that functional, with no relaxation or search of their own, so a very low barrier can come out negative. They start from r²SCAN's state, or for a foreign guest from V to Ni afresh, with a moment on it.", "search": "The learned potential PET-MAD-S 1.6 tried 24 random vacancies, each with up to three of its nearest like atoms. 23 stayed open at both ends of a hop with a barrier, and each took its easiest such hop. r²SCAN ran 12 of them for the host's own atom, and these are among those that it confirmed. So they aren't a fair sample of all its sites, and probably favour that atom over a guest. A guest starts from that atom's band. The potential also relaxed three bowed paths for it, and r²SCAN ran the lowest that went another way, if that was about as low. Other neighbours' hops, and the vacancy's way back round the guest, weren't tried.", "definitions": "The substitution energy is that of exchanging a host atom for the guest, with both elements as reservoirs. It and the binding count from any lower state to which the host relaxed once its atom was put back (host_settled_by_eV). A vacancy's formation energy is against its own element too. The binding is positive where the guest makes the vacancy cheaper to form. The barrier is the path's top over its start. The activation over the host's own atom is the guest's barrier, less that atom's on the same hop and less the binding. An element's reference is its crystal, relaxed in each functional: face-centred cubic Ag; body-centred cubic Nb. A rate is (kT/h) exp(−barrier/kT), with that prefactor assumed, for a guest that is already at the start. It ignores the hop back, and so is no rate of diffusion. Neighbours lie within 0.45 Å of the sum of the two covalent radii. Charges and volumes are Bader's, and are null where the program warned of unstable basins at or beside the guest, and for Be, whose charges proved erratic. Moments are Hirshfeld's, and in a host that is otherwise no magnet a small one on the cell alone may be an artefact. atoms_near lists those within 3.6 Å of the guest, by their x, y and z from it in Å. band is at the one k-point, and gives each image's distance of the guest from its start in Å, and its energy in eV. Of the other bands, an unfinished one was usually stopped as too high, so its top is no saddle, and one to no well ends under 0.05 eV below its top. band's_warnings are the program's own codes. estimated_change_at_a_relaxed_volume_eV comes from the pressures and the bulk modulus, and isn't included in any value.", "lab_check": "This sort of host hasn't been checked. In metallic glasses, changes between guests in the main method's mean activation over the host's own atom missed those in measured activation energies of diffusion by 105% of their size.", "known_errors": "Sites differ, and one guest's barriers in one host scatter by a median 60% of their mean. A missed path leaves a barrier too high. Twice as many bowed paths from another seed moved 48 barriers by a mean of 0.000 eV (0.0% of their mean size). Going from the one k-point to the mesh moved 1309 barriers of voids and vacancies by a mean of 0.05 eV (5% of their mean size), and a 3×3×3 mesh then moved 16 voids' barriers by a mean of 0.02 eV (1% of their mean size). VASP's r²SCAN, on the same structures, differed from 23 barriers by a mean of 0.005 eV (0.5% of their mean size). The test of a top's order left 13 voids' barriers unchanged, 12 of them in metallic glasses. Three more, in trial cells of nitrides, gave no comparison, as the repeat found a lower start. No larger cell was tried.", "the_host": {"cells": "3 periodic cells with no surface, chosen from four or five for a low energy and no strong Bragg peak, though so small a cell can be partly ordered or demixed. Learned potentials quenched them from the melt (NEP89, under 1 GPa, at about 100 K/ps; PET-MAD-S 1.6 at about 200 K/ps), with springs to keep hot anions from pairing. The learned PET-MAD-S 1.6 annealed each briefly and kept whichever of 500 or more local disturbances, swaps of unlike atoms among them, lowered it, and r²SCAN relaxed it to about zero stress. Such a glass can still settle further, and a deposited film can be more porous, less pure or crystalline.", "atoms_in_a_cell": {"N": 56, "Nb": 56}, "in_r²SCAN_without_spin": {"density_g_cm3": 7.47, "one_cell's_rough_bulk_modulus_GPa": 240, "states_at_the_Fermi_level_per_eV_and_atom": 0.36, "mean_Bader_charges_e": {"N": -1.64, "Nb": 1.64}}}, "over_the_hops": {"on_Nb_sites": {"substitution_energy_eV": {"count": 4, "mean": {"r²SCAN": 3.38, "PBEsol": 3.58, "RPBE": 3.21}, "r²SCAN's_range": [2.49, 4.36], "r²SCAN's_standard_error": 0.38, "methods'_agreement_beyond_0.05_eV": {"on_each_member's_sign": {"agree": 4, "disagree": 0}, "on_each_pair's_order": {"agree": 5, "disagree": 0, "too_close_to_tell": 1}}}, "binding_to_the_vacancy_eV": {"count": 2, "mean": {"r²SCAN": 0.26, "PBEsol": 0.14, "RPBE": 0.23}, "r²SCAN's_range": [0.19, 0.32], "r²SCAN's_standard_error": 0.07, "methods'_agreement_beyond_0.05_eV": {"on_each_member's_sign": {"agree": 2, "disagree": 0}, "on_each_pair's_order": {"agree": 0, "disagree": 1}}}, "barrier_eV": {"count": 1, "mean": {"r²SCAN": 0.99, "PBEsol": 0.99, "RPBE": 1.08}, "methods'_agreement_beyond_0.05_eV": {"on_each_member's_sign": {"agree": 1, "disagree": 0}}}, "activation_over_the_host's_own_atom_eV": {"count": 1, "mean": {"r²SCAN": -0.09, "PBEsol": -0.02, "RPBE": -0.11}, "methods'_agreement_beyond_0.05_eV": {"on_each_member's_sign": {"agree": 0, "disagree": 0, "too_close_to_tell": 1}}}}}, "hops": [{"hop": 1, "cell": 1, "between_sites_of": "Nb", "no_barrier": "From both sites the guest relaxed to within 1 Å of one place, so it makes no hop between them.", "no_binding": "The guest's places with and without the vacancy are 1.3 Å apart, so the difference between two sites might count as binding.", "doubts": ["At the start, the guest lies over 1 Å from its place in the hop of the host's own atom."], "substitution_energy_eV": {"r²SCAN": 4.36, "PBEsol": 4.41, "RPBE": 4.14}, "barrier_of_the_host's_own_atom_eV": {"r²SCAN": 2.01, "PBEsol": 2.09, "RPBE": 2.08}, "vacancy's_formation_energy_with_no_guest_eV": {"r²SCAN": 2.14, "PBEsol": 2.45, "RPBE": 1.7}, "in_r²SCAN": {"with_no_vacancy": {"distance_from_the_site_Å": 0.2, "neighbours": {"N": {"count": 5, "shortest_Å": 2.31, "mean_Å": 2.38}, "Nb": {"count": 10, "shortest_Å": 2.86, "mean_Å": 3.06}}, "charge_e": 0.28, "volume_Å³": 14.6, "moment_μB": 0.0}, "at_the_start": {"neighbours": {"N": {"count": 2, "shortest_Å": 2.08, "mean_Å": 2.14}, "Nb": {"count": 6, "shortest_Å": 2.87, "mean_Å": 3.11}}, "charge_e": 0.48, "volume_Å³": 16.9, "moment_μB": 0.0, "atoms_near": "N -0.05 1.10 1.76; N -0.36 -2.05 -0.74; N 1.55 0.42 -2.18; N -1.59 2.19 -0.65; Nb 1.49 -2.45 0.15; Nb 0.07 -0.94 -2.77; N -2.00 -0.95 1.94; N 1.37 2.57 -0.59; N -1.97 -0.29 -2.24; Nb -0.17 1.99 -2.30; Nb -0.16 2.95 0.79; N 2.92 -1.00 0.02; Nb -1.37 -2.71 1.08; Nb -1.69 0.91 2.95"}}}, {"hop": 2, "cell": 1, "between_sites_of": "Nb", "barrier_eV": {"r²SCAN": 0.99, "PBEsol": 0.99, "RPBE": 1.08}, "end_over_start_eV": {"r²SCAN": 0.6, "PBEsol": 0.64, "RPBE": 0.67}, "substitution_energy_eV": {"r²SCAN": 3.34, "PBEsol": 3.54, "RPBE": 3.24}, "binding_to_the_vacancy_eV": {"r²SCAN": 0.32, "PBEsol": 0.11, "RPBE": 0.28}, "activation_over_the_host's_own_atom_eV": {"r²SCAN": -0.09, "PBEsol": -0.02, "RPBE": -0.11}, "barrier_of_the_host's_own_atom_eV": {"r²SCAN": 0.76, "PBEsol": 0.9, "RPBE": 0.91}, "vacancy's_formation_energy_with_no_guest_eV": {"r²SCAN": 1.62, "PBEsol": 2.1, "RPBE": 1.29}, "log10_of_the_hop's_rate_per_s": {"100 °C": {"r²SCAN": -0.5, "PBEsol": -0.5, "RPBE": -1.7, "spread": 1.2}, "400 °C": {"r²SCAN": 5.7, "PBEsol": 5.7, "RPBE": 5.1, "spread": 0.6}}, "in_r²SCAN": {"with_no_vacancy": {"distance_from_the_site_Å": 0.3, "neighbours": {"N": {"count": 3, "shortest_Å": 2.14, "mean_Å": 2.26}, "Nb": {"count": 10, "shortest_Å": 2.75, "mean_Å": 3.04}}, "charge_e": 0.2, "volume_Å³": 15.2, "moment_μB": 0.0}, "at_the_start": {"neighbours": {"N": {"count": 3, "shortest_Å": 2.22, "mean_Å": 2.33}, "Nb": {"count": 9, "shortest_Å": 2.79, "mean_Å": 3.05}}, "charge_e": 0.08, "volume_Å³": 16.2, "moment_μB": 0.0, "atoms_near": "N -1.93 -0.31 1.07; N -1.13 -0.04 -1.93; N 1.68 -0.49 -1.84; N 1.02 2.31 -0.83; Nb 1.30 -0.67 2.38; Nb 2.20 -1.74 -0.23; Nb -1.31 1.10 2.30; Nb 1.19 2.28 1.31; N 0.72 -2.43 1.38; Nb 0.27 1.42 -2.63; N 2.72 0.93 0.97; Nb 0.02 -1.80 -2.50; Nb -2.67 -1.43 -0.63; N -1.29 2.73 0.88; Nb -1.38 -1.82 2.49; Nb 2.94 1.24 -1.43; N 0.66 1.23 3.24"}, "at_the_top": {"neighbours": {"N": {"count": 4, "shortest_Å": 2.1, "mean_Å": 2.25}, "Nb": {"count": 6, "shortest_Å": 2.73, "mean_Å": 3.0}}, "charge_e": 0.49, "volume_Å³": 15.4, "moment_μB": 0.0, "atoms_near": "N 0.03 -1.40 -1.56; N -0.38 1.63 1.38; N -0.67 -1.55 1.47; N 2.21 1.11 -0.42; N 0.07 1.73 -2.11; Nb -0.13 -0.06 2.73; Nb 1.53 0.14 -2.28; Nb 0.69 2.81 -0.44; N -2.81 -1.08 -0.17; Nb -1.47 -2.68 -0.26; Nb 2.41 1.05 1.72; N -2.70 1.90 -0.37; Nb -2.47 1.65 1.60; N 2.76 -1.70 -1.41; Nb -2.73 -1.21 1.92"}, "moving_most_across_the_top": "the guest", "at_the_end": {"neighbours": {"N": {"count": 6, "shortest_Å": 2.29, "mean_Å": 2.41}, "Nb": {"count": 9, "shortest_Å": 2.89, "mean_Å": 3.11}}, "charge_e": 0.53, "volume_Å³": 14.4, "moment_μB": 0.0}, "jump_Å": 2.71, "neighbours_left_behind": 7, "other_atoms_that_moved_over_1_Å": [], "band": [[0.0, 0.0], [0.3, 0.12], [0.6, 0.35], [1.0, 0.67], [1.4, 0.92], [1.8, 0.98], [2.0, 0.97], [2.5, 0.83], [2.6, 0.74], [2.7, 0.6]], "moved_with_spin": false, "rise_in_the_cell's_pressure_from_start_to_top_GPa": -0.15, "estimated_change_at_a_relaxed_volume_eV": {"barrier": 0.0}}}, {"hop": 3, "cell": 2, "between_sites_of": "Nb", "no_barrier": "From both sites the guest relaxed to within 1 Å of one place, so it makes no hop between them.", "substitution_energy_eV": {"r²SCAN": 3.32, "PBEsol": 3.47, "RPBE": 3.05}, "binding_to_the_vacancy_eV": {"r²SCAN": 0.19, "PBEsol": 0.16, "RPBE": 0.18}, "barrier_of_the_host's_own_atom_eV": {"r²SCAN": 2.43, "PBEsol": 2.58, "RPBE": 2.27}, "vacancy's_formation_energy_with_no_guest_eV": {"r²SCAN": 0.37, "PBEsol": 0.47, "RPBE": -0.12}, "in_r²SCAN": {"with_no_vacancy": {"distance_from_the_site_Å": 0.5, "neighbours": {"N": {"count": 3, "shortest_Å": 2.15, "mean_Å": 2.29}, "Nb": {"count": 7, "shortest_Å": 2.74, "mean_Å": 3.09}}, "charge_e": 0.3, "volume_Å³": 16.3, "moment_μB": 0.0}, "at_the_start": {"neighbours": {"N": {"count": 3, "shortest_Å": 2.13, "mean_Å": 2.28}, "Nb": {"count": 7, "shortest_Å": 2.93, "mean_Å": 3.16}}, "charge_e": 0.44, "volume_Å³": 17.5, "moment_μB": 0.0, "atoms_near": "N 1.79 1.05 -0.53; N -1.85 -1.23 -0.47; N -1.47 0.88 1.75; N 0.87 -2.47 0.20; N 1.60 -0.07 2.37; Nb -1.86 -0.06 -2.26; Nb 0.94 0.90 -2.63; Nb -0.61 -2.73 -1.11; Nb -2.99 0.47 0.38; N -2.26 1.72 -1.32; Nb 2.53 1.56 1.33; N -0.99 -2.11 2.44; Nb 3.33 -0.34 -0.78; Nb 0.16 1.36 3.21; Nb 2.54 -1.88 1.67"}}}, {"hop": 4, "cell": 3, "between_sites_of": "Nb", "no_barrier": "From both sites the guest relaxed to within 1 Å of one place, so it makes no hop between them.", "no_binding": "The guest's places with and without the vacancy are 1.8 Å apart, so the difference between two sites might count as binding.", "doubts": ["At the start, the guest lies over 1 Å from its place in the hop of the host's own atom."], "substitution_energy_eV": {"r²SCAN": 2.49, "PBEsol": 2.88, "RPBE": 2.41}, "barrier_of_the_host's_own_atom_eV": {"r²SCAN": 0.47, "PBEsol": 0.57, "RPBE": 0.51}, "vacancy's_formation_energy_with_no_guest_eV": {"r²SCAN": 1.53, "PBEsol": 1.88, "RPBE": 1.11}, "in_r²SCAN": {"with_no_vacancy": {"distance_from_the_site_Å": 0.4, "neighbours": {"N": {"count": 3, "shortest_Å": 2.33, "mean_Å": 2.39}, "Nb": {"count": 7, "shortest_Å": 2.72, "mean_Å": 2.91}}, "charge_e": -0.16, "volume_Å³": 17.9, "moment_μB": 0.0}, "at_the_start": {"neighbours": {"N": {"count": 3, "shortest_Å": 2.19, "mean_Å": 2.3}, "Nb": {"count": 7, "shortest_Å": 2.95, "mean_Å": 3.14}}, "charge_e": 0.21, "volume_Å³": 18.8, "moment_μB": 0.0, "atoms_near": "N 0.31 -0.98 -1.94; N 0.20 -1.71 1.58; N 0.94 1.84 1.12; N -1.53 0.95 2.23; Nb -0.15 2.94 -0.24; Nb -0.17 -0.38 2.96; Nb 0.94 1.34 -2.52; Nb -2.32 0.96 -1.72; Nb -1.38 -2.00 -2.12; Nb 2.84 1.56 0.70; N -3.25 0.76 0.13; Nb 1.61 -2.56 -1.70; N -1.06 2.48 -2.24; N 2.91 -2.06 0.12"}}}], "run_times": ["r²SCAN relaxations and elastic bands in our DFT code, for a hop into a vacancy, 3 runs (111 atoms): 34 to 56 s each on one H200.", "searches for lower electronic states, and single points in r²SCAN, PBEsol and RPBE, in our DFT code, 7 runs (111 to 112 atoms): 28 to 86 s each on one H200.", "a search for paths on the learned potential PET-MAD-S 1.6, 4 runs (111 atoms): 76 to 135 s each on 4 vCPUs (AMD EPYC).", "r²SCAN relaxations and elastic bands in our DFT code, for a hop into a vacancy, 5 runs (111 atoms): 19 to 66 s each on one H100.", "searches for lower electronic states, and single points in r²SCAN, PBEsol and RPBE, in our DFT code, 8 runs (111 to 112 atoms): 30 to 83 s each on one H100.", "r²SCAN relaxations in our DFT code, of a guest on the host's site, 4 runs (112 atoms): 129 to 294 s each on 8 vCPUs (AMD EPYC, Intel Xeon).", "r²SCAN relaxation of an element's crystal in our DFT code, 2 runs (1 atoms): 8 to 9 s each on 8 vCPUs (AMD EPYC).", "PBEsol relaxation of an element's crystal in our DFT code, 2 runs (1 atoms): 6 to 7 s each on 8 vCPUs (AMD EPYC).", "RPBE relaxation of an element's crystal in our DFT code, 2 runs (1 atoms): 6 to 7 s each on 8 vCPUs (AMD EPYC)."]}